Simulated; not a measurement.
{"material": "amorphous SiO₂/largely crystalline HfO₂ with an oxide layer of 75% In and 25% Sr", "family": "dipole layers between amorphous silica and largely crystalline hafnia", "design": {"dopant": "In", "codopant": "Sr", "share": 25}, "added_cations_1e14_per_cm2": {"In": 5.44, "Sr": 1.81}, "method": "Learned potentials made this structure. NEP89 quenched the two films, and PET-MAD relaxed them, and then, with every mass set to 25 u, melted the middle of the stack at 5000 K, held it at 3200 K for 4.5 ps, cooled it to 1400 K in 9 ps and then to 100 K, and relaxed it. r²SCAN at 500 eV (PAW, Γ point, dipole correction) then relaxed it for up to 12 steps, towards 0.12 eV/Å. Atoms tagged 0 stayed where the potentials put them, and those tagged 2 moved as one body. The undoped stacks' and crystalline oxides' values were calculated beforehand in the DFT code, with the same PAW files. A threshold shift is the vacuum step of a blank, which is the same stack with a layer of HfO₂, less this stack's.", "check_against_measurements": "This method missed its check: for six elements, differences between mean shifts were 0.32 V off, where 0.25 was allowed and predicting no change gives 0.44. That supports a large change's direction, and not its size. The other quantities are unchecked. No measured shift was compared for In. Measured with Sr alone, in other stacks: the most negative of five caps of unknown dose (Kirsch et al., Applied Physics Letters, 2008), whose shifts were 0.25 to 0.6 V in size (Sivasubramani et al., VLSI Symposium 2007).", "limits": "There is no silicon channel, gate metal or fixed charge, and the layer was put at the interface by hand. The potentials have no explicit long-range electrostatics. PET-MAD's energies favour large dipoles more than r²SCAN's do, so it probably exaggerates differences between layers. The slab's free faces can set its gap. The melt's height is fixed by an assumed volume for each oxide, which the added thickness mostly repeats.", "note": "This is one small glass. Its step scatters from glass to glass by 0.6 to 1.2 V, depending on the layer, so only the mean of many is a prediction. A state's shares are as the DFT code divides it among the atoms, and another division would give other shares.", "zero_of_the_shifts": "The blank only adds HfO₂ to HfO₂, which should shift nothing, yet its vacuum step lies 0.26 ± 0.05 V from that of the stack with no layer, for an unknown cause. So the zero of these shifts is unsure by about that much, and those from the blank were mostly more negative than the measured ones.", "threshold_shift_of_all_cells_V": {"mean": -0.549, "standard_error": 0.076, "cells": 127, "mean_from_the_stack_with_no_layer": -0.278}, "r2SCAN": {"vacuum_step_hafnia_less_silica_eV": -1.093, "slab_gap_eV": 2.949, "highest_filled_state_shares": {"O": 0.95, "Si": 0.0, "Hf": 0.05, "In": 0.0, "Sr": 0.0}, "lowest_empty_state_shares": {"O": 0.55, "Si": 0.03, "Hf": 0.04, "In": 0.37, "Sr": 0.01}, "threshold_shift_V": -0.802, "largest_force_left_eV_per_angstrom": 0.102, "dopants": {"In": {"effective_coordination_number": 4.48, "oxygen_bond_angstrom": 2.119, "share_of_its_oxygens_on_Si": 0.5, "share_of_its_oxygens_on_Hf": 0.45}, "Sr": {"effective_coordination_number": 5.41, "oxygen_bond_angstrom": 2.56, "share_of_its_oxygens_on_Si": 0.82, "share_of_its_oxygens_on_Hf": 0.27}}, "Si_O_Si_bridges": 41, "oxygens_on_one_Si": 14, "O_O_bonds": 0}, "structure_from_the_learned_potentials": {"cell_angstrom": [10.5, 10.5, 29.0], "elements": "O O O O Si Si O Si Si Si Si O O Si O O O O Si O O O Si O O O Si Si O Si Si Si Si O O O O Si O O O Si O Si O O O O Si O O O O O O Si Si O Si O O O O O Si O O O O Si O O Hf O O O O O O O O O O O O O O Hf O Hf O Hf O O Hf O O O O O Hf Hf O Hf O O O O O Hf O Hf Hf Hf O Hf O Hf O Hf O O O O O O Hf Hf Hf O Hf O O O Hf Hf Hf O O O O Hf Hf O O O In O Sr O In In O O O In O O In O In O Sr", "tags": "1110011010111111010010010010010001010111011110111000001101001110101001011121111211222112221122121211212122222221122212121212111222121121211211121111111111111111111", "positions_angstrom": [[8.872, 2.037, 12.698], [7.475, 2.546, 16.293], [1.378, 5.898, 10.905], [1.158, 9.436, 7.304], [10.282, 9.322, 8.11], [6.739, 5.575, 12.524], [2.252, 2.488, 12.799], [3.871, 9.848, 6.618], [9.978, 0.83, 12.59], [7.702, 5.45, 6.569], [3.888, 0.221, 9.548], [3.913, 6.776, 10.873], [1.737, 3.229, 10.381], [5.08, 10.038, 14.294], [2.051, 7.891, 12.461], [0.358, 0.442, 13.916], [6.388, 6.367, 6.37], [9.302, 9.932, 12.237], [8.786, 3.986, 8.962], [4.925, 8.612, 6.448], [10.213, 4.601, 9.343], [4.45, 1.598, 8.939], [5.206, 7.167, 7.131], [7.505, 9.245, 10.72], [5.641, 7.363, 8.696], [8.546, 9.056, 5.53], [2.576, 6.506, 11.847], [4.771, 2.083, 7.426], [7.656, 3.997, 5.835], [1.224, 4.678, 9.884], [1.164, 9.407, 5.692], [3.706, 4.853, 8.026], [9.131, 0.048, 5.933], [4.824, 4.938, 9.224], [3.899, 6.18, 7.09], [8.183, 3.288, 10.301], [9.299, 10.493, 7.562], [7.708, 2.613, 11.689], [2.705, 2.612, 16.618], [2.828, 5.324, 12.945], [9.624, 7.906, 7.649], [9.105, 8.931, 10.986], [10.25, 5.221, 13.144], [6.333, 10.193, 11.386], [5.052, 9.996, 10.402], [0.422, 7.996, 5.284], [2.79, 0.762, 10.641], [6.464, 6.076, 10.981], [5.213, 6.36, 9.969], [3.931, 3.467, 7.194], [6.352, 2.299, 7.294], [4.395, 0.877, 6.383], [0.125, 0.099, 5.226], [2.744, 9.601, 5.433], [5.916, 9.719, 12.893], [1.853, 1.933, 11.322], [9.46, 7.758, 6.014], [3.695, 9.185, 14.408], [7.792, 2.586, 6.64], [8.871, 6.288, 5.793], [9.52, 7.472, 11.561], [6.716, 1.324, 11.432], [7.987, 6.322, 13.214], [8.246, 1.367, 5.651], [3.219, 4.114, 16.389], [8.867, 2.793, 7.851], [0.405, 1.236, 11.354], [2.251, 5.004, 8.725], [7.91, 5.144, 8.175], [9.574, 6.67, 13.003], [3.472, 9.816, 8.206], [10.102, 9.3, 9.733], [1.812, 2.258, 18.432], [3.057, 7.757, 18.046], [1.515, 9.463, 23.771], [0.488, 9.434, 19.532], [8.421, 6.007, 19.984], [8.698, 4.053, 18.148], [5.716, 6.089, 19.821], [6.757, 5.965, 23.774], [3.325, 9.417, 20.136], [0.385, 0.866, 17.819], [1.829, 7.713, 21.954], [9.572, 9.468, 23.721], [9.569, 5.972, 23.728], [8.135, 0.625, 18.317], [0.41, 2.325, 19.927], [5.61, 0.715, 23.342], [4.36, 4.222, 21.761], [8.202, 5.969, 22.252], [5.684, 2.445, 19.846], [4.573, 7.802, 19.508], [4.359, 0.716, 21.756], [7.085, 4.217, 21.958], [7.21, 6.056, 18.293], [7.084, 0.717, 21.958], [3.174, 5.969, 20.071], [4.315, 5.975, 23.719], [8.301, 7.973, 18.116], [4.904, 1.168, 14.295], [5.613, 4.217, 23.346], [4.525, 0.652, 19.562], [7.083, 7.717, 21.96], [4.689, 4.304, 19.626], [1.832, 0.715, 21.954], [9.612, 0.717, 21.768], [9.571, 2.467, 23.723], [6.758, 9.467, 23.774], [1.83, 4.219, 21.948], [2.947, 9.465, 22.238], [4.316, 9.468, 23.711], [9.653, 0.61, 19.651], [1.769, 9.378, 17.994], [0.367, 0.715, 23.349], [9.611, 4.219, 21.769], [5.609, 7.716, 23.346], [10.386, 2.918, 15.28], [0.368, 4.216, 23.35], [0.451, 6.014, 19.956], [0.365, 7.714, 23.352], [0.44, 7.436, 17.83], [1.514, 5.962, 23.772], [8.575, 9.43, 20.242], [1.514, 2.469, 23.765], [3.536, 4.769, 17.878], [3.189, 2.563, 19.922], [7.222, 2.485, 18.478], [2.95, 5.967, 22.241], [8.2, 9.467, 22.25], [4.317, 2.468, 23.71], [9.956, 4.155, 19.713], [6.758, 2.466, 23.77], [2.172, 5.13, 15.697], [1.074, 9.395, 16.076], [8.202, 2.466, 22.248], [9.69, 7.763, 19.652], [2.949, 2.468, 22.236], [6.133, 4.271, 18.116], [8.445, 2.475, 20.136], [9.612, 7.714, 21.768], [2.985, 0.498, 18.206], [1.843, 6.01, 18.509], [6.928, 9.564, 17.439], [4.359, 7.715, 21.758], [5.849, 7.491, 17.644], [5.74, 9.506, 19.258], [1.562, 9.027, 14.053], [5.5, 5.735, 13.481], [4.475, 3.507, 13.022], [6.94, 3.86, 12.448], [8.869, 4.083, 15.987], [5.456, 2.132, 15.979], [10.166, 7.674, 14.193], [8.656, 9.742, 16.148], [4.587, 3.976, 15.512], [10.102, 0.767, 15.864], [8.294, 6.024, 16.356], [5.925, 9.53, 15.627], [9.537, 7.826, 16.203], [5.695, 1.021, 17.707], [1.274, 4.148, 13.941], [0.982, 4.172, 18.257], [4.715, 6.978, 15.346]]}, "structure_after_r2SCAN": {"cell_angstrom": [10.5, 10.5, 29.0], "elements": "O O O O Si Si O Si Si Si Si O O Si O O O O Si O O O Si O O O Si Si O Si Si Si Si O O O O Si O O O Si O Si O O O O Si O O O O O O Si Si O Si O O O O O Si O O O O Si O O Hf O O O O O O O O O O O O O O Hf O Hf O Hf O O Hf O O O O O Hf Hf O Hf O O O O O Hf O Hf Hf Hf O Hf O Hf O Hf O O O O O O Hf Hf Hf O Hf O O O Hf Hf Hf O O O O Hf Hf O O O In O Sr O In In O O O In O O In O In O Sr", "tags": "1110011010111111010010010010010001010111011110111000001101001110101001011121111211222112221122121211212122222221122212121212111222121121211211121111111111111111111", "positions_angstrom": [[8.873, 1.985, 12.643], [7.596, 2.554, 15.905], [1.358, 5.895, 10.86], [1.158, 9.436, 7.304], [10.282, 9.322, 8.11], [6.772, 5.561, 12.429], [2.256, 2.442, 12.711], [3.871, 9.848, 6.618], [9.981, 0.792, 12.447], [7.702, 5.45, 6.569], [3.894, 0.208, 9.526], [3.955, 6.729, 10.794], [1.783, 3.208, 10.318], [5.179, 10.039, 14.065], [2.142, 7.892, 12.301], [0.439, 0.426, 13.709], [6.388, 6.367, 6.37], [9.295, 9.89, 12.138], [8.786, 3.986, 8.962], [4.925, 8.612, 6.448], [10.217, 4.574, 9.336], [4.45, 1.598, 8.939], [5.206, 7.167, 7.131], [7.556, 9.235, 10.532], [5.641, 7.363, 8.696], [8.546, 9.056, 5.53], [2.614, 6.48, 11.738], [4.771, 2.083, 7.426], [7.656, 3.997, 5.835], [1.223, 4.656, 9.865], [1.164, 9.407, 5.692], [3.706, 4.853, 8.026], [9.131, 0.048, 5.933], [4.855, 4.901, 9.192], [3.899, 6.18, 7.09], [8.184, 3.298, 10.286], [9.299, 10.493, 7.562], [7.721, 2.587, 11.649], [2.889, 2.615, 16.255], [2.846, 5.27, 12.798], [9.624, 7.906, 7.649], [9.122, 8.883, 10.89], [10.21, 5.121, 13.052], [6.407, 10.169, 11.241], [5.08, 9.984, 10.334], [0.422, 7.996, 5.284], [2.78, 0.711, 10.611], [6.546, 6.021, 10.87], [5.262, 6.323, 9.922], [3.931, 3.467, 7.194], [6.352, 2.299, 7.294], [4.395, 0.877, 6.383], [0.125, 0.099, 5.226], [2.744, 9.601, 5.433], [6.061, 9.636, 12.731], [1.84, 1.897, 11.244], [9.46, 7.758, 6.014], [3.79, 9.21, 14.174], [7.792, 2.586, 6.64], [8.871, 6.288, 5.793], [9.503, 7.4, 11.408], [6.754, 1.303, 11.313], [8.012, 6.312, 13.118], [8.246, 1.367, 5.651], [3.393, 4.128, 16.076], [8.867, 2.793, 7.851], [0.359, 1.269, 11.2], [2.251, 5.004, 8.725], [7.91, 5.144, 8.175], [9.602, 6.606, 12.851], [3.472, 9.816, 8.206], [10.183, 9.299, 9.72], [2.01, 2.248, 18.088], [3.277, 7.731, 17.631], [1.732, 9.459, 23.384], [0.697, 9.417, 19.178], [8.644, 5.985, 19.608], [8.9, 4.041, 17.761], [5.934, 6.079, 19.475], [6.974, 5.961, 23.387], [3.502, 9.395, 19.724], [0.592, 0.856, 17.504], [2.046, 7.709, 21.568], [9.79, 9.464, 23.335], [9.786, 5.968, 23.342], [8.362, 0.643, 17.911], [0.629, 2.324, 19.587], [5.827, 0.712, 22.956], [4.577, 4.219, 21.374], [8.419, 5.965, 21.865], [5.907, 2.448, 19.489], [4.775, 7.781, 19.137], [4.576, 0.712, 21.369], [7.302, 4.214, 21.572], [7.409, 6.043, 17.95], [7.301, 0.713, 21.571], [3.39, 5.988, 19.689], [4.532, 5.971, 23.332], [8.496, 7.959, 17.783], [5.012, 1.163, 13.992], [5.83, 4.213, 22.959], [4.733, 0.663, 19.194], [7.3, 7.713, 21.574], [4.908, 4.3, 19.271], [2.05, 0.712, 21.567], [9.829, 0.713, 21.381], [9.788, 2.463, 23.336], [6.975, 9.463, 23.387], [2.047, 4.215, 21.562], [3.164, 9.461, 21.851], [4.533, 9.464, 23.324], [9.86, 0.61, 19.283], [2.007, 9.373, 17.682], [0.584, 0.711, 22.962], [9.828, 4.215, 21.382], [5.826, 7.712, 22.96], [10.52, 2.895, 15.08], [0.585, 4.212, 22.963], [0.672, 6.003, 19.592], [0.582, 7.71, 22.966], [0.632, 7.406, 17.483], [1.731, 5.958, 23.386], [8.779, 9.433, 19.849], [1.731, 2.465, 23.378], [3.76, 4.754, 17.551], [3.406, 2.552, 19.555], [7.426, 2.489, 18.104], [3.167, 5.963, 21.854], [8.417, 9.463, 21.863], [4.534, 2.464, 23.323], [10.166, 4.148, 19.33], [6.975, 2.463, 23.383], [2.313, 5.187, 15.501], [1.211, 9.393, 15.815], [8.419, 2.463, 21.862], [9.91, 7.753, 19.29], [3.166, 2.464, 21.849], [6.332, 4.271, 17.749], [8.658, 2.469, 19.748], [9.829, 7.71, 21.381], [3.194, 0.511, 17.836], [2.039, 5.993, 18.127], [7.106, 9.554, 17.124], [4.576, 7.711, 21.371], [6.043, 7.501, 17.329], [5.942, 9.513, 18.938], [1.675, 9.083, 13.827], [5.48, 5.772, 13.286], [4.494, 3.492, 12.732], [6.976, 3.84, 12.422], [8.951, 4.104, 15.578], [5.567, 2.146, 15.666], [10.294, 7.625, 13.943], [8.769, 9.704, 15.791], [4.732, 3.994, 15.171], [10.155, 0.773, 15.637], [8.422, 6.027, 16.024], [6.008, 9.541, 15.396], [9.697, 7.81, 15.916], [5.886, 1.03, 17.374], [1.334, 4.116, 13.812], [1.193, 4.152, 17.909], [4.744, 7.031, 15.163]]}, "run_times": ["melt and quench of 2 cells with the learned potential PET-MAD, 64 runs (163 atoms): 2,027 to 4,912 s each on 4 vCPUs (AMD EPYC, Intel Xeon).", "r²SCAN relaxation, 127 runs (163 atoms): 136 to 1,043 s each on 16 vCPUs (AMD EPYC, Intel Xeon).", "HSE06 single point, 4 runs (163 atoms): 420 to 833 s each on 16 vCPUs (AMD EPYC, Intel Xeon)."]}